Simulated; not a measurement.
{"formula": "CaGa2Te4", "space_group": "Cccm", "property": "electric field gradients and quadrupole couplings", "method": {"name": "r²SCAN+rVV10", "program": "dft", "known_error": "In our tests on 74 crystals, 83 quadrupole couplings of various elements lay typically 10% from the measured ones, and within 25% four times in five, though small ones can be far off."}, "notes": ["The gradients are for atoms at rest. Vzz is the tensor's principal value of largest size. A coupling is the size of eQVzz/h, for the isotope's tabulated quadrupole moment Q (Stone, IAEA, INDC(NDS)-0833, 2021). A site's number counts its element's sites in the structure's order.", "Spin–orbit coupling is left out, which can move the gradients at and beside Te. In our tests it moved some heavy elements' by next to nothing, and Bi's in Bi₂Se₃ by over half.", "The remaining notes are on the crystal's structure and ground state.", "Without spin–orbit coupling, a narrow gap in r²SCAN+rVV10 of a compound of Sb, Te, Hg or Tl can be too wide as well as too narrow."], "caution": "Some of these results are doubtful; see the notes after them.", "structure": {"cell": {"a": 6.717, "b": 11.368, "c": 11.401}, "sites": [["Ca", "4a", 0, 0, 0.25], ["Ga", "8l", 0.0018, 0.2611, 0], ["Te", "8k", 0.25, 0.25, 0.1786], ["Te", "8l", 0.2323, 0.9277, 0]], "relaxed_in": "r²SCAN+rVV10", "starting_structure": "a calculated one, made by putting other elements into a structure from the Materials Project or the Crystallography Open Database and relaxing it with the learned potential PET-OMat"}, "values": {"sites": {"Ca": {"Vzz_1e21_V_per_m2": -0.77, "asymmetry": 0.99, "isotope": "43Ca", "quadrupole_coupling_size_MHz": 0.764, "highest_NQR_line_MHz": 0.146}, "Ga": {"Vzz_1e21_V_per_m2": -1.13, "asymmetry": 0.87, "Vzz_axis": "at 24° to its shortest bond (to Te)", "isotope": "69Ga", "quadrupole_coupling_size_MHz": 4.67, "highest_NQR_line_MHz": 2.61}, "Te1": {"Vzz_1e21_V_per_m2": -33.6, "asymmetry": 0.41}, "Te2": {"Vzz_1e21_V_per_m2": -33.4, "asymmetry": 0.51}}}, "ground_state": {"method": "r²SCAN+rVV10", "program": "dft", "energy_above_hull_meV_per_atom": 22, "magnetic_order": "none"}, "notes_on_the_results": {"notes": ["By Löwdin's projections, Ga's p orbital along the axis of Vzz holds 0.61 electrons, and the two across it 0.63 each on average. These counts move charge from anions to cations, so they compare only between sites with like neighbours, and to about 0.03 electron. In our tests an imbalance of under 0.2 electron followed the gradient poorly.", "Where the asymmetry is near 1, Vzz's sign and axis say little."]}, "run_times": {"this_property": ["r²SCAN+rVV10 single point with electric field gradients (14 atoms, 108 k-points): 9 s on 16 vCPUs (AMD EPYC).", "r²SCAN+rVV10 single point (14 atoms, 108 k-points): 16 s on 16 vCPUs (AMD EPYC).", "Together these used 6.7 vCPU-minutes."]}}